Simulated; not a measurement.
{"formula": "KBOF2", "space_group": "P2_1/c", "property": "electric field gradients and quadrupole couplings", "method": {"name": "r²SCAN", "program": "dft", "known_error": "In our tests on 74 crystals, 83 quadrupole couplings of various elements lay typically 10% from the measured ones, and within 25% four times in five, though small ones can be far off."}, "notes": ["The gradients are for atoms at rest. Vzz is the tensor's principal value of largest size. A coupling is the size of eQVzz/h, for the isotope's tabulated quadrupole moment Q (Stone, IAEA, INDC(NDS)-0833, 2021). A site's number counts its element's sites in the structure's order.", "The remaining notes are on the crystal's structure and ground state.", "The gap in r²SCAN is typically 20 to 30% too narrow, by our tests."], "caution": "Some of these results are doubtful; see the notes after them.", "values": {"sites": {"K1": {"Vzz_1e21_V_per_m2": 1.94, "asymmetry": 0.97, "isotope": "39K", "quadrupole_coupling_size_MHz": 2.83, "highest_NQR_line_MHz": 1.62}, "K2": {"Vzz_1e21_V_per_m2": -1.26, "asymmetry": 0.02, "isotope": "39K", "quadrupole_coupling_size_MHz": 1.84, "highest_NQR_line_MHz": 0.919}, "K3": {"Vzz_1e21_V_per_m2": -2.21, "asymmetry": 0.24, "isotope": "39K", "quadrupole_coupling_size_MHz": 3.22, "highest_NQR_line_MHz": 1.63}, "B1": {"Vzz_1e21_V_per_m2": -0.92, "asymmetry": 0.98, "isotope": "11B", "quadrupole_coupling_size_MHz": 0.9, "highest_NQR_line_MHz": 0.517}, "B2": {"Vzz_1e21_V_per_m2": 0.94, "asymmetry": 1.0, "isotope": "11B", "quadrupole_coupling_size_MHz": 0.925, "highest_NQR_line_MHz": 0.534}, "B3": {"Vzz_1e21_V_per_m2": 0.9, "asymmetry": 0.94, "Vzz_axis": "at 88° to its shortest bond (to O)", "isotope": "11B", "quadrupole_coupling_size_MHz": 0.879, "highest_NQR_line_MHz": 0.5}, "O1": {"Vzz_1e21_V_per_m2": 9.21, "asymmetry": 0.56, "isotope": "17O", "quadrupole_coupling_size_MHz": 5.7, "highest_NQR_line_MHz": 1.62}, "O2": {"Vzz_1e21_V_per_m2": 9.55, "asymmetry": 0.54, "isotope": "17O", "quadrupole_coupling_size_MHz": 5.91, "highest_NQR_line_MHz": 1.69}, "O3": {"Vzz_1e21_V_per_m2": 9.29, "asymmetry": 0.59, "isotope": "17O", "quadrupole_coupling_size_MHz": 5.75, "highest_NQR_line_MHz": 1.63}, "F1": {"Vzz_1e21_V_per_m2": 13.4, "asymmetry": 0.09}, "F2": {"Vzz_1e21_V_per_m2": 13.5, "asymmetry": 0.04}, "F3": {"Vzz_1e21_V_per_m2": 13.3, "asymmetry": 0.07}, "F4": {"Vzz_1e21_V_per_m2": 13.9, "asymmetry": 0.05}, "F5": {"Vzz_1e21_V_per_m2": 13.4, "asymmetry": 0.08}, "F6": {"Vzz_1e21_V_per_m2": 13.5, "asymmetry": 0.04}}}, "structure": {"cell": {"a": 9.732, "b": 6.919, "c": 15.077, "beta": 128.7}, "sites": [["K", "4e", 0.1039, 0.0928, 0.431], ["K", "4e", 0.2852, 0.5664, 0.5823], ["K", "4e", 0.347, 0.7163, 0.8527], ["B", "4e", 0.0844, 0.1476, 0.1762], ["B", "4e", 0.2859, 0.1079, 0.6913], ["B", "4e", 0.346, 0.2332, 0.8654], ["O", "4e", 0.1414, 0.2386, 0.6256], ["O", "4e", 0.1999, 0.1392, 0.2967], ["O", "4e", 0.3576, 0.0828, 0.8062], ["F", "4e", 0.051, 0.549, 0.6313], ["F", "4e", 0.0896, 0.7152, 0.3665], ["F", "4e", 0.2292, 0.5818, 0.1357], ["F", "4e", 0.3431, 0.1514, 0.9531], ["F", "4e", 0.421, 0.1662, 0.6827], ["F", "4e", 0.4902, 0.6547, 0.0692]], "relaxed_in": "r²SCAN", "starting_structure": "a measured one from the Crystallography Open Database"}, "ground_state": {"method": "r²SCAN", "program": "dft", "energy_above_hull_meV_per_atom": 0, "magnetic_order": "none"}, "notes_on_the_results": {"notes": ["By Löwdin's projections, B1's p orbital along the axis of Vzz holds 0.61 electrons, and the two across it 0.53 each on average; B2's p orbital along the axis of Vzz holds 0.52 electrons, and the two across it 0.58 each on average; B3's p orbital along the axis of Vzz holds 0.52 electrons, and the two across it 0.58 each on average. These counts move charge from anions to cations, so they compare only between sites with like neighbours, and to about 0.03 electron. In our tests an imbalance of under 0.2 electron followed the gradient poorly.", "Where the asymmetry is near 1, Vzz's sign and axis say little."]}, "run_times": {"this_property": ["r²SCAN single point with electric field gradients (60 atoms, 48 k-points): 23 s on 16 vCPUs (AMD EPYC).", "r²SCAN single point (60 atoms, 48 k-points): 37 s on 16 vCPUs (AMD EPYC).", "Together these used 16 vCPU-minutes."]}}